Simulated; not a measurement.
{"formula": "Sr2Pd5Ag12", "space_group": "R-3m", "property": "plasma frequency and Fermi velocity", "method": {"name": "r²SCAN", "program": "The DFT code and BoltzTraP2 26.3.1", "known_error": "In our tests on 28 metals, its plasma frequencies missed the measured ones by 13% in the median and were mostly too high, most of all in the magnets Fe and FeSn, at 1.7 and 2.6 times the measured."}, "notes": ["BoltzTraP2 interpolated the bands from 3560 irreducible k-points. The sums over the Fermi surface are at 300 K, without spin–orbit coupling. The plasma frequency is Drude's, unscreened. All electrons are taken to have one mean free path λ, which isn't calculated. Correlations that make electrons heavier are left out."], "structure": {"cell": {"a": 9.503, "c": 13.925}, "sites": [["Sr", "6c", 0, 0, 0.3253], ["Pd", "6c", 0, 0, 0.0991], ["Pd", "9d", 0.5, 0, 0.5], ["Ag", "18f", 0.2924, 0, 0], ["Ag", "18h", 0.1659, 0.8341, 0.181]], "relaxed_in": "r²SCAN", "starting_structure": "a calculated one from the Alexandria database"}, "values": {"plasma_frequency_eV": 4.42, "rms_fermi_velocity_1e5_m_per_s": 6.61, "resistivity_times_mean_free_path_1e-16_ohm_m2": 17.8, "lowest_plasma_frequency_eV": 4.05, "highest_plasma_frequency_eV": 5.09, "resistivity_times_mean_free_path_along_best_axis_1e-16_ohm_m2": 14.6, "resistivity_times_mean_free_path_along_worst_axis_1e-16_ohm_m2": 20.0}, "ground_state": {"method": "r²SCAN", "program": "dft", "energy_above_hull_meV_per_atom": 34, "magnetic_order": "none"}, "notes_on_the_results": {"notes": ["The plasma frequency is 4.05 eV in the ab plane and 5.09 along c, with a root mean square of 4.42. On their own k-mesh, these sums have 0.33 states per eV and atom at the Fermi level.", "The resistivity times λ is 20.0 × 10⁻¹⁶ Ω m² in the ab plane and 14.6 along c, with a harmonic mean of 17.8."]}, "run_times": {"this_property": ["r²SCAN single point with band energies, 18 runs (19 atoms, 112 k-points): from 19 s (bands at 31 k-points) to 6.7 min (bands at 593 k-points) on 16 vCPUs (Intel Xeon), summing to 42 min.", "BoltzTraP2, band interpolation and Boltzmann transport, 5 runs (19 atoms, 7 bands): from 5 s (85 irreducible k-points) to 17 s (1,243 irreducible k-points) on 4 vCPUs (AMD EPYC), summing to 44 s.", "BoltzTraP2, band interpolation and Boltzmann transport (19 atoms, 7 bands, 3,560 irreducible k-points): 67 s on 32 vCPUs (AMD EPYC).", "Together these used 12 vCPU-hours."]}}